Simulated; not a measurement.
{"formula": "Ba2Au3Sn", "space_group": "Imm2", "property": "Mössbauer parameters", "of": {"nucleus": "119Sn"}, "method": {"name": "r²SCAN", "program": "dft", "known_error": "In our tests its isomer shifts missed 27 measured ones by 0.12 mm/s on average, and its splittings were typically a quarter off, and too large for tin(II)."}, "notes": ["The parameters are for atoms at rest. Velocities are for the γ ray of 23.87 keV. The splitting has the sign of eQVzz, for the excited level's tabulated quadrupole moment Q of −132 mb (Stone, IAEA, INDC(NDS)-0833, 2021).", "The isomer shift is against CaSnO₃ or SnO₂, from the density at the nucleus by a straight line that is fitted to the measured shifts of 27 sites. How well it ranks similar crystals hasn't been tested.", "Spin–orbit coupling is left out, which can move the gradients at and beside Au and Sn. In our tests it moved some heavy elements' by next to nothing, and Bi's in Bi₂Se₃ by over half."], "values": {"sites": {"Sn": {"isomer_shift_mm_per_s": 1.98, "quadrupole_splitting_mm_per_s": 0.55, "Vzz_1e21_V_per_m2": -6.37, "asymmetry": 0.52, "Vzz_axis": "along a"}}}, "structure": {"cell": {"a": 4.722, "b": 4.663, "c": 16.603}, "sites": [["Ba", "2a", 0, 0, 0], ["Ba", "2b", 0, 0.5, 0.2372], ["Au", "2a", 0, 0, 0.4075], ["Au", "2a", 0, 0, 0.5751], ["Au", "2b", 0, 0.5, 0.6666], ["Sn", "2b", 0, 0.5, 0.8338]], "relaxed_in": "r²SCAN", "starting_structure": "a calculated one from the Alexandria database"}, "ground_state": {"method": "r²SCAN", "program": "dft", "energy_above_hull_meV_per_atom": 53, "magnetic_order": "none"}, "notes_on_the_results": {"notes": ["By Löwdin's projections, Sn's valence shell holds 1.48 s and 3.07 p electrons, of which the p orbital along the axis of Vzz holds 1.04 electrons, and the two across it 1.01 each on average. These counts move charge from anions to cations, so they compare only between sites with like neighbours, and to about 0.03 electron. In our tests an imbalance of under 0.2 electron followed the gradient poorly. In a few test crystals an s electron was worth about +3.6 mm/s of shift, and a p electron −0.4.", "The remaining notes are on the crystal's structure and ground state.", "Another structure of this formula, one from Alexandria in space group Pmm2, lies 12 meV per atom below the crystal."]}, "run_times": {"this_property": ["r²SCAN single point with electric field gradients, 2 runs (6 atoms): 12 s (1,125 k-points) and 33 s (2,352 k-points) on 16 vCPUs (AMD EPYC).", "r²SCAN single point (6 atoms, 512 k-points): 50 s on 4 vCPUs (Intel Xeon).", "Together these used 15 vCPU-minutes."]}}